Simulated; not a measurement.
{"formula": "TiFe2Rh", "space_group": "F-43m", "property": "Bader charges", "method": {"name": "r²SCAN, with Bader's analysis of the density", "program": "our DFT code", "known_error": "In our tests on over 100 crystals, our DFT code's and VASP's mean charges of an element differed by 0.01 e in the median, and by about 0.3 e at most, in perchlorates, where our DFT code's match a calculation with all the electrons."}, "notes": ["Sites are numbered by element in the order of the structure's list, and are given only where an element's atoms differ by 0.05 e or more.", "A Bader charge is not an oxidation state: in a salt it's usually smaller, and in an alloy it also counts how the atoms share the space.", "Our own script averages the atoms' charges, and gives any maximum of the density on a bond between two like atoms of a non-metal or metalloid to those atoms.", "Electrons between the atoms, as in an electride, count as an atom's unless the density has a maximum there.", "The remaining notes are on the crystal's structure and ground state.", "r²SCAN puts the magnetic metals Cr, Fe and Co too low in energy beside many of their compounds, so one that has been made can seem unstable, most of all where that element is among its competing phases.", "r²SCAN can give a metal moments that are too large, or that the real one lacks, and can choose the wrong order."], "values": {"mean_charges_e": {"Ti": 1.41, "Fe": -0.05, "Rh": -1.31}, "charges_of_unlike_sites_e": {"Fe1": 0.23, "Fe2": -0.34}, "mean_basin_volumes_Å3": {"Ti": 9.2, "Fe": 12.6, "Rh": 18.5}}, "structure": {"cell": {"a": 5.959}, "sites": [["Ti", "4a", 0, 0, 0], ["Fe", "4b", 0.5, 0.5, 0.5], ["Fe", "4c", 0.25, 0.25, 0.25], ["Rh", "4d", 0.75, 0.75, 0.75]], "relaxed_in": "r²SCAN", "starting_structure": "a calculated one from the Open Quantum Materials Database"}, "ground_state": {"method": "r²SCAN", "program": "our DFT code", "energy_above_hull_meV_per_atom": 62, "magnetic_order": "ferrimagnetic"}, "run_times": {"this_property": ["Our DFT code, r²SCAN single point with Bader charges (4 atoms, 16×16×16 k-mesh, spin-polarised): 1.8 min on 4 vCPUs (Intel Xeon)."]}}